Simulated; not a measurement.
{"formula": "LaSiP3", "space_group": "P2_1/c", "property": "Seebeck coefficient against doping and temperature", "of": {"carriers": "holes"}, "method": {"name": "Boltzmann equation at a constant relaxation time, on HSE06's bands with spin–orbit coupling, as our own script fitted them to its levels and r²SCAN's", "program": "The DFT code and BoltzTraP2 26.3.1", "known_error": "In our tests on 16 doped crystals with gaps under 1 eV in r²SCAN, it missed 66 measured coefficients by 20 μV/K in the median, and nine in ten by under 70. Our checks add no k-points between the lines that a note describes, so a value can occasionally be off by several times what they show, above all where many bands cross near an edge, as in a supercell."}, "notes": ["Each mass is that of one parabolic band with as many holes and the same conductivity or Seebeck coefficient.", "While one sign of carrier conducts, the coefficient depends on how the relaxation time changes with energy, and not on its length. The second set of values has scattering in proportion to the density of states, which in doped crystals missed measurements by more, nearly always falling short, and sometimes had the wrong sign.", "The highest power factor is sought among the dopings of 10¹⁷ to 10²¹ per cm³ that give the coefficient the carriers' own sign, and leave the Fermi level within 0.5 eV of the gap.", "Doping only moves the Fermi level in the static crystal's bands, which is crude at 10²¹ per cm³. Phonon drag and polarons are left out, and whether the crystal can be so doped or so heated isn't calculated."], "caution": "Some of these results are doubtful; see the notes after them.", "values": {"net_doping_per_cm3": [1e+18, 1e+19, 1e+20, 1e+21], "seebeck_coefficient_microvolt_per_K": {"300 K": [642, 444, 250, 63], "600 K": [702, 504, 306, 109], "900 K": [722, 536, 337, 140]}, "seebeck_coefficient_with_scattering_by_density_of_states_microvolt_per_K": {"300 K": [576, 380, 208, 64], "600 K": [680, 482, 287, 94], "900 K": [639, 516, 319, 121]}, "seebeck_coefficient_by_axis_microvolt_per_K": {"best conducting": {"300 K": [644, 447, 252, 60], "600 K": [698, 500, 301, 100], "900 K": [721, 526, 327, 126]}, "second": {"300 K": [633, 435, 244, 76], "600 K": [718, 519, 322, 139], "900 K": [712, 564, 366, 174]}, "third": {"300 K": [612, 415, 226, 92], "600 K": [738, 540, 347, 186], "900 K": [765, 608, 412, null]}}, "conductivity_over_relaxation_time_1e18_per_ohm_m_s": {"300 K": [0.035, 0.35, 3.4, 30], "600 K": [0.031, 0.31, 3.1, 28], "900 K": [0.028, 0.28, 2.7, 25]}, "conductivity_over_relaxation_time_by_axis_1e18_per_ohm_m_s": {"best conducting": {"300 K": [0.089, 0.88, 8.7, 77], "600 K": [0.078, 0.78, 7.7, 67], "900 K": [0.068, 0.67, 6.6, 58]}, "second": {"300 K": [0.013, 0.13, 1.3, 11], "600 K": [0.012, 0.12, 1.2, 12], "900 K": [0.012, 0.12, 1.2, 12]}, "third": {"300 K": [0.0041, 0.04, 0.37, 2.8], "600 K": [0.0035, 0.035, 0.35, 3.8], "900 K": [0.0042, 0.041, 0.42, null]}}, "undoped_seebeck_coefficient_microvolt_per_K": {"600 K": -245, "900 K": -168}, "undoped_seebeck_coefficient_with_scattering_by_density_of_states_microvolt_per_K": {"600 K": -971, "900 K": -613}, "undoped_seebeck_coefficient_by_axis_microvolt_per_K": {"best conducting": {"600 K": -670, "900 K": 201}, "second": {"600 K": 401, "900 K": -430}, "third": {"600 K": -900, "900 K": -558}}, "undoped_conductivity_over_relaxation_time_1e18_per_ohm_m_s": {"600 K": 4.3e-05, "900 K": 0.0046}, "undoped_conductivity_over_relaxation_time_by_axis_1e18_per_ohm_m_s": {"best conducting": {"600 K": 5.6e-05, "900 K": 0.0061}, "second": {"600 K": 5.5e-05, "900 K": 0.006}, "third": {"600 K": 1.7e-05, "900 K": 0.0017}}, "undoped_carriers_of_each_sign_per_cm3": {"600 K": 510000000000000.0, "900 K": 6.3e+16}, "fermi_level_below_the_valence_band_top_eV": {"300 K": [-0.12, -0.06, 0.0, 0.12], "600 K": [-0.3, -0.18, -0.06, 0.11], "900 K": [-0.5, -0.32, -0.14, 0.08]}, "conductivity_mass_in_electron_masses": {"300 K": [0.8, 0.8, 0.82, 0.93], "600 K": [0.91, 0.91, 0.92, 1.0], "900 K": [1.0, 1.0, 1.0, 1.1]}, "seebeck_mass_in_electron_masses": {"300 K": [3.2, 3.2, 3.2, 2.1], "600 K": [2.5, 2.5, 2.5, 2.0], "900 K": [2.1, 2.1, 2.1, 1.8]}, "highest_power_factor_over_relaxation_time_1e10_W_per_m_K2_s": {"300 K": 26, "600 K": 41, "900 K": 52}, "doping_at_that_power_factor_per_cm3": {"300 K": 3e+20, "600 K": 4e+20, "900 K": 6e+20}, "seebeck_coefficient_at_that_power_factor_microvolt_per_K": {"300 K": 168, "600 K": 180, "900 K": 185}, "gap_of_these_bands_eV": 1.27}, "structure": {"cell": {"a": 4.359, "b": 12.88, "c": 7.904, "beta": 93.62}, "sites": [["La", "4e", 0.1724, 0.1876, 0.0402], ["Si", "4e", 0.4724, 0.5542, 0.82], ["P", "4e", 0.1601, 0.058, 0.4555], ["P", "4e", 0.3213, 0.7099, 0.7429], ["P", "4e", 0.3321, 0.526, 0.3986]], "relaxed_in": "r²SCAN", "starting_structure": "a calculated one from the Open Quantum Materials Database"}, "ground_state": {"method": "r²SCAN", "program": "dft", "energy_above_hull_meV_per_atom": 5, "magnetic_order": "none"}, "notes_on_the_results": {"notes": ["The bands are r²SCAN's, corrected by a fit to HSE06's own levels at 37 k-points. Near the edges the fit misses a point that is left out of it by about 8 meV, on average.", "The bands have a gap of 1.27 eV, against a gap of 0.96 eV in r²SCAN with spin–orbit coupling. HSE06 places f bands only roughly, so these results would be unreliable if the narrow f bands of La lay near a band edge, which this calculation doesn't tell.", "The sums count the calculated bands' states within 1.2 eV of the band edges, with BoltzTraP2's limit on the Fermi function's argument (fd._FD_XMAX) set to 60. For the second set, our script finds the mean squared velocity at each energy in bins of 0.005 meV, on up to eight randomly shifted k-meshes.", "BoltzTraP2 interpolated the bands from 714 k-points that symmetry leaves distinct, and misses further points near the edges by about 2 meV. The crystal's lattice planes lie up to 12.9 Å apart, so each k-point near a band edge was put on a line of 12 across the zone, at right angles to those planes. As a check, the sums were repeated with lines of half as many, and with a Fourier series that is smoother from one line to the next, each time with other random shifts. That changes the given tables of Seebeck coefficients and conductivities by 5% or less, with a coefficient's size taken as at least 86 μV/K and at most 500. Any that it changes by over 5%, or doesn't give, is null, as is an axis's coefficient wherever its conductivity is. So is any mass or power factor that rests on one, or itself changes by over 10%, or whose best doping isn't settled.", "The undoped crystal's own electrons and holes change the coefficient by 10 μV/K or more up to 10¹⁸ per cm³ at 900 K, and the second set's often at heavier doping and lower temperature too. Those values hang on the gap, and on giving electrons and holes the same relaxation time.", "The undoped values hang on the gap, and the coefficient above all on the assumption that electrons and holes have the same relaxation time. At 600 and 900 K they hold only for a perfect crystal, since a real one's defects can outnumber so few carriers. At 300 K so few carriers cross the gap that they aren't given.", "The values without an axis are for grains of all orientations side by side. In so low a symmetry the axes are the conductivity's principal ones, which are found anew at each doping and temperature. It can conduct under 5% as well along the third as it does at best, so the coefficient there is of little use, and a few carriers of the other sign can set it.", "The remaining notes are on the crystal's structure and ground state.", "The crystal lies 5 meV per atom above another structure of this formula, one from the Materials Project in space group Pna2_1.", "At its size, the gap in r²SCAN is typically 20 to 40% too narrow, by our tests, and can be under half the real one."]}, "run_times": {"this_property": ["r²SCAN+SOC single point with band energies, 13 runs (20 atoms, 48 k-points): from 30 s (bands at 7 k-points) to 4.2 min (bands at 86 k-points) on 16 vCPUs, summing to 20 min.", "Gaussian-process model of a hybrid's correction to the bands, 3 runs: 2 s each on 4 vCPUs (Intel Xeon), summing to 6 s.", "HSE06+SOC single point with band energies, 2 runs (20 atoms, 12 k-points, light settings): 3.0 min (bands at 12 k-points) and 3.3 min (bands at 18 k-points) on 32 vCPUs (AMD EPYC).", "BoltzTraP2, band interpolation and Boltzmann transport, 3 runs (20 atoms, 14 bands): from 11 s (555 irreducible k-points) to 12 s (714 irreducible k-points) on 4 vCPUs (AMD EPYC), summing to 34 s.", "Together these used 8.8 vCPU-hours."]}}